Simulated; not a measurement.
{"formula": "SrCaSi", "space_group": "Pnma", "property": "point defect", "of": {"defect": "Si vacancy"}, "method": {"name": "r²SCAN supercell at one k-point, searched from several starting structures in PBEsol, corrected for its size, and set against HSE06's band edges", "program": "VASP 6.6.1, with our DFT code for the band edges and the permittivity, and pydefect 0.10.1 for the correction", "known_error": "Seven anion vacancies' levels were 0.6 eV from measured ones on average; formation energies were 0.5 eV off for Schottky and Frenkel pairs, nearly all in halides, and a like calculation of neutral oxygen vacancies was 0.8 eV off."}, "notes": ["Charges from +4 to −2 were calculated, in a supercell of 48 atoms whose images lie 12.2 Å apart. There, at one mean-value k-point, away from Γ, VASP relaxed 14 defect structures with PBEsol, and then, with r²SCAN, the best at each charge that the defect held. A relaxation stops, often at its first step in the second functional, once it is predicted to gain under 4 meV more in the first or 8 meV in the second, and that gain is counted. One that runs out of steps may have up to 50 meV left. The size correction (after Kumagai and Oba) uses a static permittivity of 23 to 26 by axis."], "caution": "Some of these results are doubtful; see the notes after them.", "structure": {"cell": {"a": 8.098, "b": 4.933, "c": 9.097}, "sites": [["Sr", "4c", 0.0222, 0.25, 0.1794], ["Ca", "4c", 0.1475, 0.25, 0.5744], ["Si", "4c", 0.2681, 0.25, 0.895]], "relaxed_in": "r²SCAN", "starting_structure": "a measured one from the Crystallography Open Database"}, "values": {"host_band_gap_eV": 0.86, "stable_charges": [2, 1, 0], "further_charges_may_be_stable": true, "transition_levels": [{"charges": "+2/+1", "above_valence_band_eV": 0.68, "below_conduction_band_eV": 0.17}, {"charges": "+1/0", "above_valence_band_eV": null, "below_conduction_band_eV": null}], "formation_energy_with_fermi_level_at_valence_band_top_eV": {"+4": 0.41, "+3": -0.16, "+2": -0.44, "+1": 0.24, "0": null}, "formation_energy_with_fermi_level_in_mid_gap_eV": 0.41, "growth_for_these_energies": {"favours_the_defect": "most", "chemical_potentials_from_elements_at_0_K_eV": {"Si": -1.64}, "in_equilibrium_with": ["elemental Ca", "elemental Sr"]}, "opposite_growth": {"chemical_potentials_from_elements_at_0_K_eV": {"Si": -0.67}, "in_equilibrium_with": ["solid CaSi from the Materials Project", "solid SrSi from the Materials Project"], "adds_to_formation_energy_eV": 0.97}, "unpaired_electrons": {"+2": 0, "+1": 1}, "capture_of_a_carrier": {"charge_before": 1, "captures": "hole", "zero_phonon_line_eV": 0.68, "relaxation_energy_eV": 0.16, "mean_phonon_energy_meV": 23, "huang_rhys_factor": 7.0, "classical_barrier_to_nonradiative_capture_eV": 0.42, "emission_peak_if_radiative_eV": 0.52, "emission_width_at_300_K_eV": 0.22}}, "ground_state": {"method": "r²SCAN", "program": "our DFT code", "energy_above_hull_meV_per_atom": 0, "magnetic_order": "none"}, "notes_on_the_results": {"notes": ["Aligned by the mean electrostatic potential, HSE06's valence-band top lies 0.15 eV below r²SCAN's, and its conduction-band bottom 0.01 eV above r²SCAN's, whose gap is 0.69 eV with the supercell's settings. Unless it is said below, a deep level stays put while those edges move, so its depth changes by that edge's shift.", "The level (+1/0) isn't given: a further electron may well be held like the one before it, but this method can't show how deeply. It isn't known whether the defect can turn negative.", "At a charge of +2, its 4 nearest Ca (at first 3.04 to 3.09 Å away) move about 0.05 Å outwards, and its 5 nearest Sr (at first 3.26 to 3.58 Å away) move about 0.15 Å outwards. At a charge of +1, with one unpaired electron and 45% of the atoms' spin on two Ca and one Sr, its 4 nearest Ca (at first 3.04 to 3.09 Å away) move about 0.05 Å inwards, and its 5 nearest Sr (at first 3.26 to 3.58 Å away) move about 0.15 Å outwards.", "At a charge of +1 the defect can capture a hole from the valence-band top, which frees 0.68 eV. The atoms then move, by 1.9 amu^½ Å in mass-weighted distance, and give 0.16 eV to phonons, so the emission peaks at 0.52 eV. Of that relaxation, 0.05 eV is the correction for the cell's size, mostly for the ions' polarisation beyond it. The motion and its forces are only those within the cell. By the forces that set off that motion, the phonons' mean energy is 23 meV, and so the Huang–Rhys factor is 7.0. That makes the band 0.14 eV wide at half its height in the cold, and 0.22 eV at 300 K. The two states' parabolas cross 0.42 eV up, which is the classical barrier to capture without light. Any error in HSE06's gap passes into these energies. Stiff modes rule the phonons' mean energy, so the Huang–Rhys factor is a lower bound. In our tests in GaN, this method's emission peaks were 0.15 to 0.9 eV too low.", "These further numbers aren't settled. By r²SCAN's own states, at +4, +3, +2, +1 and 0, (+1/0) lies 0.51 eV inside the conduction band. A carrier in a wide orbital is counted from its band edge there, and moves with it from r²SCAN to HSE06. The energy of so spread an electron depends on the cell. At its one k-point, the perfect crystal's lowest empty level lies 0.51 eV above the conduction-band bottom.", "These numbers aren't settled, and are only for information. With the Fermi level at the valence-band top, the formation energy came out at 1.09 eV or less at a charge of 0. A bound isn't a run's energy, but that of the next charge with a weakly bound carrier added.", "With the Fermi level less than 0.22 eV above the valence-band top its energy is below zero, so it would form until it had pushed the Fermi level back.", "At a charge of +4 and +3, where it isn't stable, the last carriers may be the band's own, which only so small a cell holds near the defect.", "The remaining notes are on the crystal's structure and ground state.", "At its size, the gap in r²SCAN is typically 20 to 40% too narrow, by our tests, and can be under half the real one."]}, "run_times": {"this_property": ["Our DFT code, r²SCAN single point (12 atoms, 45 k-points): 8 s on 4 vCPUs (AMD EPYC).", "Our DFT code, HSE06 single point with band energies (12 atoms, 54 k-points, bands at 3 k-points): 2.5 min on 16 vCPUs (AMD EPYC).", "Our DFT code, r²SCAN single point with band energies (12 atoms, 54 k-points, bands at 4 k-points): 9 s on 4 vCPUs (AMD EPYC).", "Our DFT code, r²SCAN DFPT Γ-point phonons, permittivity and Born charges with their ground state (12 atoms, 108 k-points, 500-point k-mesh for the density and further k-points of its own for the field's response): 2.3 min on 16 vCPUs (AMD EPYC).", "pydefect, finite-size charge corrections, 17 runs: 2 to 3 s each on 4 vCPUs (AMD EPYC), summing to 39 s.", "Its runs, timed or not, include those on the perfect crystal, and any on an element, but not those behind its hull of competing phases."]}}